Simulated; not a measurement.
{"formula": "PbTiO3", "space_group": "C2/c", "property": "point defect", "of": {"defect": "Ti vacancy", "site": ["Ti", "4e", 0, 0.6977, 0.25]}, "method": {"name": "HSE06 supercell at one k-point, with the atoms held where r²SCAN left them after a search in PBEsol, and corrected for its size", "program": "VASP 6.6.1, with our DFT code for the band gap and the permittivities, and pydefect 0.10.1 for the correction"}, "notes": ["At a charge of −2 or above, the vacancy's holes can bond the anions around it in many ways. So further starting structures brought those anions together, or moved one towards the empty site. The most promising new structures, if any, were also relaxed in r²SCAN, and count where it finds them clearly lower. A still lower one isn't ruled out.", "Each charge's spin was chosen at a k-point that splits degenerate levels, and in PBEsol unless another came close there, so a higher one may be the true one. Only the nearest neighbours are listed, so longer bonds may be left out.", "In such a compound of Pb and Ti, HSE06's gap may be too wide as well as too narrow, and the levels' depths err with it.", "The remaining notes are on the crystal's structure and ground state.", "In a wide-gap oxide of Ti, V, Nb, Ta, Mo or W, the gap in r²SCAN is typically 0 to 15% below the measured edge of absorption, by our tests."], "caution": "Some of these results are doubtful; see the notes after them.", "structure": {"cell": {"a": 10.282, "b": 11.968, "c": 5.163, "beta": 88.39}, "sites": [["Pb", "8f", 0.1973, 0.1523, 0.2499], ["Ti", "4e", 0, 0.4304, 0.25], ["Ti", "4e", 0, 0.6977, 0.25], ["O", "8f", 0.0962, 0.4388, 0.9158], ["O", "8f", 0.102, 0.323, 0.4198], ["O", "8f", 0.1381, 0.2159, 0.8516]], "relaxed_in": "r²SCAN", "starting_structure": "a calculated one from the Alexandria database"}, "values": {"host_band_gap_eV": 3.85, "stable_charges": null, "transition_levels": [{"charges": "+4/+3", "above_valence_band_eV": null, "below_conduction_band_eV": null}, {"charges": "+3/0", "above_valence_band_eV": null, "below_conduction_band_eV": null}, {"charges": "0/-1", "above_valence_band_eV": 1.31, "below_conduction_band_eV": 2.54}, {"charges": "-1/-4", "above_valence_band_eV": 1.54, "below_conduction_band_eV": 2.31}]}, "ground_state": {"method": "r²SCAN", "program": "our DFT code", "energy_above_hull_meV_per_atom": 44, "magnetic_order": "none"}, "notes_on_the_results": {"notes": ["Charges from +4 to −4 were calculated, in a supercell of 60 atoms whose images lie 9.5 Å apart. There, at one mean-value k-point, away from Γ, VASP relaxed 60 defect structures with PBEsol, and then, with r²SCAN, the best at each charge that the defect held. A relaxation stops, often at its first step in the second functional, once it is predicted to gain under 4 meV more in the first or 8 meV in the second, and that gain is counted. One that runs out of steps may have up to 50 meV left. The size correction (after Kumagai and Oba) uses a static permittivity of 22 to 56 by axis. Of two sites it is on the one that is lowest at a charge of −4, by 0.12 eV in PBEsol. Its other charges were started only there, and on another site its levels may differ.", "VASP then ran HSE06 on ten of the defect's structures and on the perfect cell, with the atoms held. Those are the states that were stable in r²SCAN or might become so, and the hybrid hasn't tested any other charge. The valence-band top is the perfect cell's highest level, moved by r²SCAN's step from its k-point to the true top, and the gap of 3.9 eV is HSE06's by our DFT code. These values leave out spin–orbit coupling, which narrows the ground state's gap by 0.09 eV.", "The study in r²SCAN has these doubts. At a charge of +3, but for the move of the valence-band top to HSE06's, holes are bound hardly more deeply than in the perfect crystal, if at all, and may lie on the host. So that charge isn't counted. The closed shell at a charge of +2 came out unstable beside a stable open one, from whose structure it wasn't started. So a lower form or spin of it may have been missed, and its energy and levels aren't settled. Whether a charge more positive than +2 is stable isn't known, since that turns on an energy that this method can't give. The hybrid ran only on its structures, so a level beside a charge of +3 and +2 isn't settled here either.", "As the Fermi level rises through the gap, the defect's charge seems to go from +4 to +3, then 0, then −1, then −4. (+4/+3) isn't settled, and came out 0.38 eV above the valence-band top and 3.48 eV below the conduction-band bottom. (+3/0) isn't settled, and came out 0.68 eV above the valence-band top and 3.18 eV below the conduction-band bottom. It takes more than one electron at once (negative U), and there the charge +2 lies 0.21 eV higher and +1 lies 0.01 eV higher. (0/−1) lies 1.31 eV above the valence-band top and 2.54 eV below the conduction-band bottom. (−1/−4) lies 1.54 eV above the valence-band top and 2.31 eV below the conduction-band bottom. It takes more than one electron at once (negative U), and there the charge −2 lies 0.16 eV higher and −3 lies 0.19 eV higher.", "Counting from the valence-band top, the study from r²SCAN's energies, in the same gap, has (+4/+3) at 0.50 eV; (+3/+1) at 0.60 eV; (+1/0) at 0.67 eV; (0/−1) at 1.33 eV; (−1/−2) at 1.43 eV; (−2/−4) at 1.45 eV. Not all of that study's levels are settled.", "At a charge of −4, one Pb atom nearby moves 1.3 Å towards the site, and then has 3 O at 2.23 to 2.27 Å, while 2 other Pb atoms move 1.0 to 1.1 Å. At a charge of −1, with one unpaired electron and 96% of the atoms' spin on two O, one O atom nearby moves 2.4 Å, and then has 1 O at 1.33 Å. At a charge of 0, with two unpaired electrons and 94% of the atoms' spin on two O, one O atom nearby moves 1.6 Å, and then has 1 O at 1.25 Å, while one other O atom moves 1.6 Å. At a charge of +3, with one unpaired electron and 81% of the atoms' spin on two O, one O atom nearby moves 1.4 Å, and then has 2 O at 1.33 to 1.39 Å, while 2 other O atoms move 0.8 to 1.1 Å. At a charge of +4, one O atom nearby moves 1.5 Å, and then has 2 O at 1.38 to 1.41 Å, while 2 other O atoms move 0.9 to 1.2 Å.", "At a charge of 0, HSE06 leaves a force of 1.9 eV/Å, net of any in the perfect cell, on an atom, so that state might gain up to some tenths of an eV by relaxing.", "The remaining notes are on the crystal's structure and ground state.", "The crystal's relaxation moved far from the starting structure.", "The crystal lies 44 meV per atom above another structure of this formula, a measured one (COD 2107521) in space group P4mm."], "on_the_method": {"known_error": "This sort of defect wasn't checked systematically, but donors' levels deeper than 0.1 eV were 0.3 eV from measured ones on average, and anion vacancies' 0.5 eV."}}, "run_times": {"this_property": ["Our DFT code, r²SCAN single point (20 atoms, 30 k-points): 6 s on 4 vCPUs (AMD EPYC).", "Our DFT code, HSE06 single point with band energies (20 atoms, 16 k-points, bands at 3 k-points): 80 s on 16 vCPUs (Intel Xeon).", "Our DFT code, r²SCAN single point with band energies (20 atoms, 54 k-points, bands at 4 k-points): 16 s on 4 vCPUs (Intel Xeon).", "Our DFT code, r²SCAN DFPT Γ-point phonons, permittivity and Born charges with their ground state (20 atoms, 30 k-points, further k-points of its own for the field's response): 29 s on 16 vCPUs (AMD EPYC).", "pydefect, finite-size charge corrections, 74 runs: 2 to 6 s each on 4 vCPUs, summing to 2.8 min.", "Its runs, timed or not, include those on the perfect crystal, and the semilocal search for the defect's structures."]}}